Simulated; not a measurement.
{"property": "energy of a planar fault", "host": "InAs", "host_structure": "zinc-blende", "fault": "antiphase boundary on (1 1 0)", "condition": "+3% of normal strain", "series": ["The antiphase boundary on (1 1 0) in zinc-blende InAs, by normal strain"], "definition": "The energy is the excess over the perfect crystal, for each unit of the fault's area. The two elements change places across the boundary, so that as built like atoms bond, as many of each. As it relaxed, its two sides moved 0.6 Å sideways from the ideal structure's. The strain lies along the normal, with the plane's lattice held, and the crystal free to shear. Every functional's energy is at r²SCAN's constant normal stress, and counts the work done against that, which is most of the strain's effect, so their agreement on it says little.", "method": "r²SCAN, with plane waves and PAW, in a periodic cell of 56 atoms with no vacuum, and two boundaries in its 62 Å. Its structure was searched for in the unstrained neutral crystal. The learned potential PET-MAD relaxed 4 shaken starts, and 4 in cells doubled in the plane. r²SCAN relaxed the ideal structure, the potential's lowest and a shake of the best, with the atoms and the cell's third vector free. No atom was added or removed. The best was then shaken and relaxed again with the normal strain, so a quite different form that this favours would be missed. The plane waves faded out smoothly about a cutoff of 390 eV, with Gaussian smearing of 0.01 eV, and energies are taken to zero width. It was relaxed on 6×5×1 k-points, and its energy is on 11×8×1. The DFT code's search for lower electronic states ran on each final structure, and included magnetic ones. HSE06, PBEsol and LDA repeated it as single points on r²SCAN's structures, at 300, 300 and 300 eV. The structures were scaled by 0.996 for PBEsol and 0.986 for LDA, which brings the pure host to that functional's own volume. HSE06 took the coarser mesh, and its energies add r²SCAN's change from that to the finer one. TASK gave band edges alone. There is no spin–orbit coupling, and no vibration or temperature. Neighbours are listed out to 3.23 Å, or to 1.22 times the nearest one's distance if that is more.", "known_errors": "Boundaries of this sort haven't been checked against measurements. Cells half as long again moved 14 faults' energies by 1.2 mJ/m² (0.5%) on average, and at most by 9 (2.5%). A search with about three times the starts changed none of 19 boundaries drawn at random. The effect of strain or of carriers hasn't been checked against measurements.", "doubts": ["Some of these results are doubtful; see the notes after them."], "fault_energy_mJ_per_m2": {"r2SCAN": 426, "HSE06": 421, "PBEsol": 351, "LDA": 359}, "agreement": "The methods agree on the sign. They span 75, or 19% of their mean size.", "band_edges": {"about": "These are one-electron levels of the repeated cell, with no exciton. Each shift is from the perfect crystal's edge, aligned by the atoms' potentials midway between faults, and a narrowing over the gap means that the bands overlap. r²SCAN looked for the edges at the crystal's valleys and along lines of the plane's zone, and the other functionals took its best k-points, which are in the cell's first two reciprocal vectors. A share is a level's within 4 Å of a fault's middle, where 29% of the atoms lie. A level that the fault binds weakly or repels depends on the faults' spacing. A shift away from the gap comes from the repetition, and a lone fault has none. Against 12 measured falls of an exciton's energy at stacking faults, HSE06's narrowing had a median error of 23% (0.03 eV). It was within 15% for six of seven faults in 4H-SiC and 78% too large for the (4,1) fault, and 31 to 52% too small in GaN, ZnO and GaAs. Other boundaries' levels weren't checked. Cells half as long again moved five narrowings by 0.02 eV (14%) on average, and more than doubled 3C-SiC's, which is polar.", "HSE06": {"perfect_gap_eV": 0.127, "narrowing_eV": 0.128, "last_filled_level": {"shift_eV": 0.209, "share_near_a_fault": 0.57, "k_in_the_plane": [0.05, 0.0]}, "first_empty_level": {"shift_eV": 0.081, "share_near_a_fault": 0.53, "k_in_the_plane": [0.0, 0.0]}}, "TASK": {"perfect_gap_eV": 0.428, "narrowing_eV": 0.312, "last_filled_level": {"shift_eV": 0.267, "share_near_a_fault": 0.58, "k_in_the_plane": [0.0, 0.0]}, "first_empty_level": {"shift_eV": -0.045, "share_near_a_fault": 0.28, "k_in_the_plane": [0.0, 0.0]}}, "agreement_on_the_narrowing": "The methods agree on the sign. They span 0.184, or 84% of their mean size."}, "at_the_fault_r2SCAN": {"energy_for_each_cell_of_the_plane_meV": 701.4, "area_of_that_cell_ang2": 26.39, "on_the_coarser_mesh_mJ_per_m2": 423, "expansion_along_the_normal_ang": 0.054, "nearest_inequivalent_atoms": [{"element": "As", "height_ang": -3.39, "neighbours_ang": "2 In at 2.657, 1 In at 2.672, 1 In at 2.679", "bader_charge_e": -0.84}, {"element": "In", "height_ang": -3.33, "neighbours_ang": "2 As at 2.657, 1 As at 2.699, 1 As at 2.751", "bader_charge_e": 0.83}, {"element": "As", "height_ang": -1.11, "neighbours_ang": "1 As at 2.482, 2 In at 2.689, 1 In at 2.751", "bader_charge_e": -0.57}, {"element": "In", "height_ang": -1.07, "neighbours_ang": "1 As at 2.679, 2 As at 2.689, 1 In at 2.799", "bader_charge_e": 0.59}]}, "perfect_crystal_r2SCAN": {"space_group": "F-43m (216)", "unstrained_cell_to_which_the_indices_refer": {"a_ang": 6.109, "b_ang": 6.109, "c_ang": 6.109, "alpha": 90.0, "beta": 90.0, "gamma": 90.0}, "bulk_modulus_at_fixed_shape_and_sites_GPa": 57, "unstrained_gap_eV": 0.09, "stress_xx_yy_zz_GPa_tension_positive": [0.7, 1.2, 2.8], "atoms": [{"element": "In", "neighbours_ang": "2 As at 2.661, 2 As at 2.683", "bader_charge_e": 0.84}, {"element": "As", "neighbours_ang": "2 In at 2.661, 2 In at 2.683", "bader_charge_e": -0.84}]}, "structure_r2SCAN": {"space_group": "Pnnm (58)", "cell_ang": [[4.32, 0.0, 0.0], [0.0, 6.109, 0.0], [0.0, 0.0, 62.401]], "atoms_ang": ["In 2.160 3.335 1.057", "As 0.000 4.889 1.068", "In 0.000 0.280 3.295", "As 2.160 1.834 3.281", "In 2.160 3.336 5.501", "As 0.000 4.890 5.523", "In 0.000 0.278 7.756", "As 2.160 1.832 7.721", "In 2.160 3.334 9.933", "As 0.000 4.888 9.994", "In 0.000 0.306 12.219", "As 2.160 1.852 12.157", "In 2.160 3.192 14.476", "As 0.000 4.793 14.442", "As 0.000 -0.203 16.660", "In 2.160 1.398 16.625", "As 2.160 2.738 18.945", "In 0.000 4.284 18.883", "As 0.000 -0.298 21.108", "In 2.160 1.255 21.168", "As 2.160 2.758 23.380", "In 0.000 4.311 23.345", "As 0.000 -0.300 25.578", "In 2.160 1.254 25.600", "As 2.160 2.756 27.820", "In 0.000 4.309 27.806", "As 0.000 -0.300 30.033", "In 2.160 1.254 30.044", "As 2.160 2.755 32.268", "In 0.000 4.309 32.258", "As 0.000 -0.299 34.481", "In 2.160 1.255 34.495", "As 2.160 2.755 36.724", "In 0.000 4.309 36.701", "As 0.000 -0.297 38.921", "In 2.160 1.257 38.957", "As 2.160 2.756 41.194", "In 0.000 4.310 41.133", "As 0.000 -0.317 43.357", "In 2.160 1.229 43.419", "As 2.160 2.851 45.642", "In 0.000 4.453 45.677", "In 0.000 0.137 47.825", "As 2.160 1.738 47.860", "In 2.160 3.360 50.083", "As 0.000 4.906 50.145", "In 0.000 0.280 52.369", "As 2.160 1.833 52.308", "In 2.160 3.333 54.545", "As 0.000 4.887 54.581", "In 0.000 0.281 56.801", "As 2.160 1.835 56.778", "In 2.160 3.335 59.007", "As 0.000 4.888 59.021", "In 0.000 0.281 61.244", "As 2.160 1.835 61.234"]}, "notes_on_the_results": {"doubts": ["In HSE06 the DFT code warned of gap_may_close. That is a numerical caution on a cell with little or no gap, and not a finding."]}, "run_times": ["r²SCAN relaxation of the perfect crystal, in the DFT code (2 atoms): 10 s on 8 vCPUs (AMD EPYC).", "a search of a boundary's structures on the learned potential PET-MAD (56 atoms): 46 s on 16 vCPUs (AMD EPYC).", "r²SCAN relaxation of a fault, with single points of it and of the perfect crystal, in the DFT code (56 atoms): 1,169 s on 16 vCPUs (AMD EPYC).", "r²SCAN relaxation of a fault under its strain or carriers, with single points of it and of the perfect crystal, in the DFT code (56 atoms): 1,535 s on 16 vCPUs (Intel Xeon).", "HSE06 single points on r²SCAN's structures, in the DFT code (56 atoms): 2,242 s on 16 vCPUs (Intel Xeon).", "PBEsol search for the perfect crystal's volume, in the DFT code (2 atoms): 4 s on 8 vCPUs (AMD EPYC).", "PBEsol single points on r²SCAN's structures, in the DFT code (56 atoms): 201 s on 16 vCPUs (Intel Xeon).", "LDA search for the perfect crystal's volume, in the DFT code (2 atoms): 4 s on 8 vCPUs (AMD EPYC).", "LDA single points on r²SCAN's structures, in the DFT code (56 atoms): 238 s on 16 vCPUs (Intel Xeon).", "TASK single points on r²SCAN's structures, in the DFT code (56 atoms): 941 s on 16 vCPUs (Intel Xeon)."]}